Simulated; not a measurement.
{"property": "capture of carriers at a defect's level", "host": "β-Ga₂O₃", "formula": "Ga2O3", "space_group": "C2/m", "defect": "C on a site of O next to Cl on a site of O", "symbol": "C_O–Cl_O", "level": "(+1/0)", "lies_on": "site 1 of O's 3 kinds (3 Ga at a mean 1.91 Å in the crystal) and site 2 of O's 3 kinds (4 Ga at a mean 2.01 Å in the crystal)", "method": "Every value is calculated by DFT, and not measured, in our plane-wave PAW DFT code. Each is under its method's name: the screened hybrid HSE06; DD-r²SCAN, which is r²SCAN with a share of 1/ε∞ = 0.265 of unscreened exact exchange; the middle-range hybrid HISS; or plain r²SCAN, whose gap is too narrow. The cell has 170 sites, on r²SCAN's lattice, with one mean-value k-point and smooth cutoffs centred on 510 eV (HSE06 and HISS) and 540 eV (DD-r²SCAN and r²SCAN). Each charge's start came from a search of many sites, shapes and spins in r²SCAN and HSE06, on an earlier build. HSE06 relaxed those starts. To find two states that a downhill path joins, one charge's structure is then given the other charge and relaxed. Each method relaxed both states at those spins, and followed each along the line through the minima, with closed shells kept unpolarised. Lower electronic states were searched for at both minima's structures, and not at the other points. The points take a looser SCF tolerance than the default, which moved a test's energy by under 0.2 meV. Where the carrier leaves its orbital on the defect, the difference of the two curves is extended as a straight line. Levels have Kumagai and Oba's correction (Phys. Rev. B 89, 195205), and count from that method's own band edges. The ions beyond the cell are added, as a second vibration that a point charge displaces, to the relaxation energies, Huang–Rhys factors, light, barriers and cross-sections. Cross-sections follow Alkauskas, Yan and Van de Walle (Phys. Rev. B 90, 075202), on each method's anharmonic curves. All take HSE06's electron–phonon coupling with the bands within 26 meV of the edge, uncorrected for the cell's charge, and a point charge's Sommerfeld factor at HSE06's harmonic mean mass. That analysis is by our own code. There is no spin–orbit coupling, dispersion term, vibrational entropy or narrowing of the gap by vibrations.", "lab_check": {"result": "This kind missed most of the marks that were set before it was compared with measurements. Only its levels passed. The figures are HSE06's, mostly for Si, Ge and GaN, and no gate oxide or silicon nitride was checked.", "levels": "Passed in HSE06 and DD-r²SCAN, and missed in the other two. 55 of 57 were found, and missed by 0.13 eV on average (10% of the gap), and by up to 0.67. DD-r²SCAN's missed by 0.13, HISS's by 0.18 and r²SCAN's by 0.28. Differences within a host missed by 0.14 eV, which is 90% of their mean size, though those over 0.2 eV had the right sign in 93% of pairs. The only three in oxides (Ga₂O₃ and ZnO) were all about 0.4 eV too shallow (34 to 71% of their depth). HSE06's gaps of GaN and AlN are 8% too narrow, and the other hybrids' 5 to 16% too wide. Oxides' gaps may be further off.", "relaxation_energies": "Missed. 20 were too large by 0.17 eV on average (53% of the measured mean), as an offset and not a factor, and the other hybrids' were larger still. In GaN about 0.07 eV of that comes from how the measured ones are defined. Changes within a host were good to 28%, and those over 0.1 eV had the right sign in 96% of pairs. Ten phonon energies were 37% too low, largely as they leave out the ions beyond the cell.", "light": "Missed. All 16 energies were too low, by 0.45 eV on average (17%; DD-r²SCAN's missed by 12% and HISS's by 11%) and by up to 1.3 in ZnO, though changes over 0.2 eV within a host all had the right sign. Ten widths in GaN were within 11% on average, but their order was unreliable.", "cross_sections": "Missed badly. 30 of 44 got a value. The 16 that release under three times their relaxation energy were off by a median factor of 10, and by up to 10⁵. The other 14 were off by a median factor of about 6,000, and by up to 10¹⁰ or more, nearly all too low, as were all 7 at attractive centres.", "barriers": "Missed. The cross-sections' own had a value for only 11, which missed by 0.02 eV on average, or as much as their size. Of the 16 classical barriers on the curves, 8 were under 0.1 eV, and the rest were 0.12 to 2.3 eV. So a high barrier or a small cross-section here doesn't show that the real capture is slow."}, "known_error": "A random sample, of 69 levels of 25 defects, was repeated in HSE06 in a cell about twice as large, at one k-point. In gaps over 2 eV the levels moved by 0.3% of the gap on average, the relaxation energies by 1.5% of their mean and the barriers by 5% of theirs. In narrower gaps those were 1.3%, 7% and 27%, the last mostly in a few cases. Cross-sections typically moved under twofold, but at worst by over 10⁵ (in Ge). By the later, fuller set of those repeats, about one in nine distances between the minima, and one in seven Huang–Rhys factors, moved by 10% or more. Searching 26 crossings in all coordinates changed their barriers by about 20% of their mean, and lowered 5 by over 0.1 eV. In a small cell, VASP's HSE06 repeated 172 sums of the two relaxation energies to 0.3% of their mean in the wider gaps, and to 0.5% in the narrower. In one more it ended in another electronic state, and was 55% higher. A barrier that rests on an extended curve is rough. Searching 61 defects again, with three times the random moves, found a lower state at 7 of their 183 stable charges (4%).", "definitions": "Q is the mass-weighted distance along the straight line from the higher charge's minimum (x = 0) to the lower's (x = 1). A charge's relaxation energy is its energy at the other's structure above its own minimum. Its phonon energy is from the cell's curvature along Q about that minimum, and its Huang–Rhys factor counts the phonons in its relaxation. A barrier on the curves is the least classical energy at which the two states meet, with the carrier at its band's edge. Tunnelling or a crossing off the line can make a real activation energy far lower, and a repulsive centre's field adds to it. Marcus's is (released − λ)²/4λ, for the mean relaxation energy λ, where the two are within twofold. A capture is inverted if it releases more than the final charge's relaxation energy. Light's energies are vertical ones, between the level and that band's edge. They're given where they lie in the gap and both charges keep the carrier on the defect, and don't show that it glows. A width is at half height, for a Gaussian. It takes one vibration along the line for all those in the cell, and so is narrower than they would give wherever soft and stiff ones both take part. A cross-section is for direct capture by many phonons alone, into one final structure, and is the coefficient over √(3kT/m), with the density-of-states mass. It leaves out capture through excited or hydrogen-like states, other vibrations, Auger capture and light, so a real one can be far larger. The carrier is taken to be in its band, though many oxides trap holes by themselves. A host's atom between the sites, with an empty site beside it, has sometimes just swung aside by about 1 Å, with its bonds whole. A small v is a vacancy.", "notes_with_values_in_HSE06_unless_they_name_another_method": ["In this host HSE06 traps a hole with no defect, about 0.24 eV from its band's edge. So a defect binds one only by as much as its level is deeper than that.", "Some of these results are doubtful; see the notes after them."], "band_gap_eV": {"HSE06": 4.21, "DD-r²SCAN": 5.54, "HISS": 5.39, "r²SCAN": 3.02}, "level_above_valence_band_eV": {"HSE06": 1.64, "DD-r²SCAN": 2.25, "HISS": 2.27, "r²SCAN": 0.78}, "distance_between_the_minima_u½Å": {"HSE06": 2.71, "DD-r²SCAN": 2.74, "HISS": 2.79, "r²SCAN": 2.52}, "longest_move_of_an_atom_Å": {"HSE06": 0.2, "DD-r²SCAN": 0.21, "HISS": 0.21, "r²SCAN": 0.19}, "part_of_each_relaxation_energy_from_ions_beyond_the_cell_eV": 0.3, "states": [{"charge": 1, "net_spin_μB": 0, "structure_in_HSE06": "One C lies 0.31 Å from a 4-fold site of O, with 3 Ga at 1.95 to 2.01 Å. One Cl lies 0.46 Å from a 3-fold site of O, with 3 Ga at 2.22 to 2.47 Å and 2 O at 2.80 to 2.81 Å. Those two atoms are 2.90 Å apart.", "relaxation_energy_eV": {"HSE06": 1.03, "DD-r²SCAN": 1.13, "HISS": 1.21, "r²SCAN": 0.82}, "phonon_energy_meV": {"HSE06": 30, "DD-r²SCAN": 31, "HISS": 32, "r²SCAN": 28}, "Huang_Rhys_factor": {"HSE06": 28.0, "DD-r²SCAN": 30.0, "HISS": 32.0, "r²SCAN": 23.0}}, {"charge": 0, "net_spin_μB": 1, "structure_in_HSE06": "One C lies on a 4-fold site of O, with 4 Ga at 1.91 to 2.19 Å. One Cl lies 0.47 Å from a 3-fold site of O, with 3 Ga at 2.21 to 2.49 Å and 2 O at 2.81 Å. Those two atoms are 2.92 Å apart.", "relaxation_energy_eV": {"HSE06": 1.09, "DD-r²SCAN": 1.16, "HISS": 1.2, "r²SCAN": 0.96}, "phonon_energy_meV": {"HSE06": 32, "DD-r²SCAN": 33, "HISS": 33, "r²SCAN": 31}, "Huang_Rhys_factor": {"HSE06": 29.0, "DD-r²SCAN": 30.0, "HISS": 31.0, "r²SCAN": 25.0}}], "electron_capture": {"reaction": "C_O–Cl_O(+1) + e⁻ → C_O–Cl_O(0)", "centre": "attractive", "energy_released_eV": {"HSE06": 2.57, "DD-r²SCAN": 3.3, "HISS": 3.12, "r²SCAN": 2.24}, "Marcus's_barrier_eV": {"HSE06": 0.53, "DD-r²SCAN": 1.01, "HISS": 0.76, "r²SCAN": 0.52}, "emitted_light_eV": {"HSE06": 1.47, "DD-r²SCAN": 2.14, "HISS": 1.92, "r²SCAN": 1.29}, "its_width_at_0_K_eV": {"HSE06": 0.5, "DD-r²SCAN": 0.52, "HISS": 0.52, "r²SCAN": 0.49}, "absorbed_light_that_frees_the_carrier_eV": {"HSE06": 3.6, "DD-r²SCAN": 4.42, "HISS": 4.34}, "doubts_on_the_cross_section": "With the coupling at C_O–Cl_O(+1) instead, HSE06 gives 7.6e-21 cm². An attractive centre often captures much faster through its hydrogen-like states.", "direct_multiphonon_cross_section_at_300_K_cm²": {"HSE06": 4.7e-22, "DD-r²SCAN": "under 1e-24", "HISS": "under 1e-24", "r²SCAN": 4.9e-21}, "in_HSE06": {"coupling_eV_per_u½Å": 0.0014, "coupling_taken_at": "C_O–Cl_O(0)", "Sommerfeld_factor_at_300_K": 7.7, "coefficient_at_300_K_cm³_per_s": 1.1e-14, "cross_section_cm²": {"150 K": 9e-23, "450 K": 2.9e-21}, "its_activation_energy_near_300_K_eV": 0.1}}, "hole_capture": {"reaction": "C_O–Cl_O(0) + h⁺ → C_O–Cl_O(+1)", "centre": "neutral", "energy_released_eV": {"HSE06": 1.64, "DD-r²SCAN": 2.25, "HISS": 2.27, "r²SCAN": 0.78}, "barrier_on_the_curves_eV": {"r²SCAN": 0.0}, "Marcus's_barrier_eV": {"HSE06": 0.08, "DD-r²SCAN": 0.27, "HISS": 0.23, "r²SCAN": 0.0}, "emitted_light_eV": {"HSE06": 0.61, "DD-r²SCAN": 1.12, "HISS": 1.05}, "its_width_at_0_K_eV": {"HSE06": 0.48, "DD-r²SCAN": 0.51, "HISS": 0.53}, "absorbed_light_that_frees_the_carrier_eV": {"HSE06": 2.73, "DD-r²SCAN": 3.4, "HISS": 3.47, "r²SCAN": 1.74}, "direct_multiphonon_cross_section_at_300_K_cm²": {"HSE06": 3.7e-16, "DD-r²SCAN": 1.9e-18, "HISS": 7.6e-18, "r²SCAN": 5.4e-15}, "its_range_among_the_hybrids_in_decades": 2.3, "in_HSE06": {"coupling_eV_per_u½Å": 0.013, "coupling_taken_at": "C_O–Cl_O(+1)", "Sommerfeld_factor_at_300_K": 1.0, "coefficient_at_300_K_cm³_per_s": 2.2e-09, "cross_section_cm²": {"150 K": 3e-16, "450 K": 5e-16}, "its_activation_energy_near_300_K_eV": 0.02}}, "agreement_between_methods": {"the_level_lies": {"in the gap's lower half": "HSE06, DD-r²SCAN, HISS and r²SCAN"}, "the_lower_barrier_on_the_curves_is": {"the hole's": "HSE06, DD-r²SCAN, HISS and r²SCAN"}, "the_electron's_capture_is": {"inverted": "HSE06, DD-r²SCAN, HISS and r²SCAN"}, "the_hole's_capture_is": {"inverted": "HSE06, DD-r²SCAN and HISS", "not inverted": "r²SCAN"}, "range_of_λ_among_the_hybrids_as_percent_of_its_mean": 13}, "atoms_in_HSE06": {"orbital_that_takes_the_carrier": "By Löwdin's projections at x = 0.5 and one k-point, which can make like atoms differ, it has 63% on C1 (mostly p) and 5% on Ga5 (mostly p), and 1% on the half of the atoms that is furthest from the defect.", "bonds_and_near_distances_that_change_most_Å_from_+1_to_0": ["Ga5–C1 2.577 → 2.195", "Ga5–O3 1.832 → 1.909", "Ga7–O2 2.084 → 2.030", "Ga5–O1 2.040 → 2.092", "Ga5–O2 2.041 → 2.092", "Ga6–O1 2.065 → 2.016"], "columns": "atom | place at x = 0, in Å from the defect's middle | move to x = 1, in Å | moments at x = 0 and 1, in μB | Bader charges likewise", "nearest_atoms": ["C1 | 0.56 0.00 -1.34 | -0.16 0.00 -0.08 | 0.00 0.54 | -0.96 -1.34", "Cl1 | -0.56 0.00 1.34 | -0.01 0.00 0.00 | 0.00 0.01 | -0.65 -0.66", "Ga1 | 1.73 0.00 -2.90 | -0.07 0.00 0.05 | 0.00 0.04 | 1.82 1.78", "Ga2 | 0.25 -1.68 -0.28 | 0.00 0.03 -0.05 | 0.00 0.03 | 1.89 1.85", "Ga3 | 0.21 1.68 -0.29 | 0.03 -0.03 -0.04 | 0.00 0.03 | 1.89 1.85", "Ga4 | 0.45 0.00 3.31 | -0.01 0.00 -0.01 | 0.00 0.00 | 1.93 1.93", "Ga5 | -1.85 0.00 -2.23 | 0.20 0.00 0.04 | 0.00 0.11 | 1.99 1.96", "O1 | -1.78 -1.50 -0.85 | -0.04 -0.09 0.02 | 0.00 0.03 | -1.33 -1.34", "O2 | -1.80 1.51 -0.85 | -0.03 0.08 0.01 | 0.00 0.03 | -1.33 -1.34", "Ga6 | -1.61 -3.04 -2.21 | -0.01 -0.01 0.01 | 0.00 0.00 | 2.05 2.05", "Ga7 | -1.62 3.05 -2.24 | 0.00 0.00 0.01 | 0.00 0.00 | 2.05 2.05", "O3 | -3.65 0.01 -2.58 | 0.12 0.00 0.03 | 0.00 0.00 | -1.35 -1.34"]}, "curves_in_HSE06": {"columns": "x | Q in u½Å | the cell's energy in eV above its own minimum, of C_O–Cl_O(+1) | of C_O–Cl_O(0). Brackets mark a point that the curve leaves out, as one charge's electrons are changing their state there or before it, and a dash one that wasn't obtained.", "points": ["-1.78 | -4.82 | 2.603 | (5.546)", "-1.31 | -3.56 | 1.404 | 3.939", "-0.87 | -2.35 | 0.606 | 2.621", "-0.43 | -1.16 | 0.145 | 1.574", "0.00 | 0.00 | 0.000 | 0.797", "0.25 | 0.68 | 0.048 | 0.459", "0.50 | 1.35 | 0.188 | 0.210", "0.75 | 2.03 | 0.419 | 0.054", "1.00 | 2.71 | 0.735 | 0.000", "1.41 | 3.80 | 1.430 | 0.159", "1.77 | 4.80 | 2.274 | 0.635", "2.11 | 5.72 | (3.289) | 1.452", "2.42 | 6.56 | – | 2.685"]}, "host_crystal": {"primitive_cell_Å": ["0.0000 3.0398 0.0000", "-1.3888 0.0000 5.6410", "6.1283 -1.5199 0.0022"], "supercell_matrix": [[-2, -2, -1], [-4, 1, 0], [1, -1, -2]], "nearest_image_Å": 12.6, "means_over_directions_in_r²SCAN": {"optical_permittivity": 3.78, "static_permittivity": 11.0, "mean_longitudinal_optical_phonon_meV": 80}, "masses_of_one_band_and_valley_in_HSE06": {"electron": {"density_of_states": 0.27, "harmonic_mean": 0.27}, "hole": {"density_of_states": 3.7, "harmonic_mean": 3.6}}}, "notes_on_the_results": {"notes_with_values_in_HSE06_unless_they_name_another_method": ["This C_O–Cl_O(+1) lies 2.07 eV above the lowest that was found at that charge, which lies on site 1 of O's 3 kinds (3 Ga at a mean 1.91 Å in the crystal) and site 3 of O's 3 kinds (3 Ga at a mean 1.87 Å in the crystal). The level between the two charges' lowest states, which needs a change of site, is at 3.71 eV from the valence band's edge.", "At its own structure C_O–Cl_O(+1) has a lower electronic state than the one whose values are given: by 0.04 eV in HSE06 (net spin 0 μB), 0.13 eV in DD-r²SCAN (net spin 0 μB), 0.05 eV in HISS (net spin 0 μB) and 0.11 eV in r²SCAN (net spin 0 μB).", "At the other charge's structure C_O–Cl_O(+1) has a lower electronic state than the one whose values are given: by 0.19 eV in HSE06 (net spin 2 μB), 0.34 eV in DD-r²SCAN (net spin 2 μB), 0.24 eV in HISS (net spin 2 μB) and 0.19 eV in r²SCAN (net spin 0 μB).", "C_O–Cl_O(0) is never the lowest charge (a negative U), by at least 0.49 eV: +1 and -1 are equal at 3.22 eV from the valence band's edge, though their lowest states and its own aren't all on one kind of site."]}, "run_times": ["HSE06 relaxation and search for lower electronic states in our DFT code, 4 runs (170 atoms): 28 to 194 s each on one H100.", "HSE06 in our DFT code: both charges' relaxations, the points of both curves, and the searches for lower electronic states (170 atoms): 625 s on one H100.", "HSE06 relaxation of the perfect supercell, and band edges in the primitive cell, in our DFT code (170 atoms): 19 s on one H200.", "HSE06 electron–phonon couplings with the band edges in our DFT code (170 atoms): 161 s on one H100.", "DD-r²SCAN in our DFT code: both charges' relaxations, the points of both curves, and the searches for lower electronic states (170 atoms): 820 s on one H100.", "DD-r²SCAN relaxation of the perfect supercell, and band edges in the primitive cell, in our DFT code (170 atoms): 17 s on one H200.", "HISS in our DFT code: both charges' relaxations, the points of both curves, and the searches for lower electronic states (170 atoms): 841 s on one H100.", "HISS relaxation of the perfect supercell, and band edges in the primitive cell, in our DFT code (170 atoms): 51 s on one H200.", "r²SCAN in our DFT code: both charges' relaxations, the points of both curves, and the searches for lower electronic states (170 atoms): 3,223 s on 32 vCPUs (AMD EPYC 9755).", "r²SCAN relaxation of the perfect supercell, and band edges in the primitive cell, in our DFT code (170 atoms): 20 s on 32 vCPUs (AMD EPYC)."]}